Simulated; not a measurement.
{"material": "4 layers of MoSe₂, stacked as AbA BaB AcA CaC", "series": ["4 layers of MoSe₂: the stacking changes"], "method": "Plane-wave PAW DFT in VASP, with static nuclei and a dipole correction, for a free-standing stack. It's relaxed in r²SCAN+rVV10 at 380 eV and 12×12 k-points, and again in each of rev-vdW-DF2, optB86b-vdW and LDA, on that method's own lattice. The lattice is the lone layer's. HSE06-D3(BJ) gives single points on the r²SCAN+rVV10 structures, at 350 eV and 6×6 k-points. Levels are generalised Kohn–Sham ones, on the mesh and the lines of symmetry, or for HSE06 on its mesh and at the main method's edges and valleys. Spin–orbit coupling is left out unless it's named, and starts with spin were tried in r²SCAN+rVV10. Each layer's type of structure is assumed, and it may never have been made in that form. The stacking is chosen, and keeps its threefold symmetry. It needn't be the lowest. The FFT grids are set by hand, so that compared runs share them, and VASP warns wherever one is under its accurate size.", "definitions": "A stacking's letters are its planes' sites from the bottom, with capitals for the anions and a space between layers. Two layers are parallel if the sites run the same way from the first plane of each to its second. The binding energy is against the layers alone on the same lattice, per area of one interface, and a spacing is between the facing planes of atoms. The potential's step is the electrostatic potential in the vacuum above less that below, and so is positive where the dipole points up. An electron's vacuum level is that much higher below than above. The polarisation is the dipole per area, which is ε₀ times the step. The moved electrons are those that cross the middle of a gap as the layers are put together.", "known_errors": ["Against measurements, r²SCAN+rVV10's mean absolute error, as a share of their mean, is 16% for the steps of BN's and four dichalcogenides' parallel stacks of 2 to 6 layers (chiefly Wang et al., arXiv:2108.07659, and Cao et al., arXiv:2407.20303; 14 values, mostly too low; 18% in changes between like cases, with 13 of 16 the right way; mark met); 0.3% for hexagonal layers' lattice constants, against their bulk crystals' (11 values, mostly too high; 2.2% in changes between like cases, with 53 of 53 the right way; mark met); 1.6% for the distances between layers' middles, against their bulk crystals' (13 values, mostly too high; 3.4% in changes between like cases, with 67 of 67 the right way; mark met). The marks are our own, and were set beforehand.", "r²SCAN+rVV10's steps are 10% off measured ones in bilayers and 20% in thicker stacks, for BN and dichalcogenides. It puts MoS₂'s above those of WS₂, MoSe₂ and WSe₂, where the one study of all four puts it lowest.", "The LDA has no long-range dispersion. Its binding energies in an early sample of bilayers differ from r²SCAN+rVV10's by 34% (144 cases, mostly below, and 50% at worst).", "Band edges and gaps weren't checked against measurements. These methods' gaps, HSE06's included, are usually under a free layer's quasiparticle gap."], "layers": [{"layer": "MoSe₂", "structure": "trigonal prismatic (H)", "r²SCAN+rVV10": {"own_lattice_constant_A": 3.302, "strain_percent": 0.0, "size_of_its_own_step_V": 0.0}}], "each_layer_against_the_one_below": ["antiparallel", "parallel", "antiparallel"], "lattice_constant_A": {"r²SCAN+rVV10": 3.302, "rev-vdW-DF2": 3.294, "optB86b-vdW": 3.291, "LDA": 3.244}, "binding_energy_meV_per_A2": {"r²SCAN+rVV10": 21.99, "LDA": 13.35}, "spacings_from_the_bottom_A": {"r²SCAN+rVV10": [3.255, 3.246, 3.255], "rev-vdW-DF2": [3.163, 3.156, 3.162], "optB86b-vdW": [3.173, 3.168, 3.172], "LDA": [3.048, 3.049, 3.047]}, "potential's_step_mV": {"r²SCAN+rVV10": -49.5, "rev-vdW-DF2": -54.7, "optB86b-vdW": -52.4, "LDA": -68.6, "HSE06-D3(BJ)": -47.8}, "methods_agree_on_its_sign": "yes", "polarisation_pC_per_m": {"r²SCAN+rVV10": -0.438, "rev-vdW-DF2": -0.484, "optB86b-vdW": -0.464, "LDA": -0.607, "HSE06-D3(BJ)": -0.423}, "rise_of_the_mean_potential_at_the_atoms_from_each_layer_to_the_next_mV": {"r²SCAN+rVV10": [7.0, -47.8, -8.7], "rev-vdW-DF2": [9.2, -52.3, -11.5], "rev-vdW-DF2 with spin–orbit coupling": [9.0, -52.3, -11.4], "optB86b-vdW": [8.2, -50.1, -10.5], "LDA": [12.6, -65.1, -16.0], "HSE06": [7.3, -46.4, -8.7]}, "electrons_moved_up_across_each_gap_1e12_per_cm2": {"r²SCAN+rVV10": [-0.1, 1.52, 0.08]}, "gap_eV": {"r²SCAN+rVV10": 1.116, "rev-vdW-DF2": 0.928, "rev-vdW-DF2 with spin–orbit coupling": 0.91, "optB86b-vdW": 0.953, "LDA": 0.835, "HSE06": 1.534}, "valence_and_conduction_edges_against_the_vacuum_above_eV": {"r²SCAN+rVV10": [-5.271, -4.154], "rev-vdW-DF2": [-5.266, -4.339], "rev-vdW-DF2 with spin–orbit coupling": [-5.25, -4.34], "optB86b-vdW": [-5.23, -4.277], "LDA": [-5.226, -4.391], "HSE06": [-5.471, -3.937]}, "their_places": {"r²SCAN+rVV10": ["Γ, with 6%, 33%, 48% and 14% on the layers from the bottom", "0.56 of the way from Γ to K, with 21%, 42%, 27% and 10% on the layers from the bottom"], "rev-vdW-DF2 with spin–orbit coupling": ["Γ, with 5%, 31%, 50% and 14% on the layers from the bottom", "0.56 of the way from Γ to K, with 20%, 44%, 27% and 9% on the layers from the bottom"], "HSE06": ["Γ, with 6%, 33%, 47% and 13% on the layers from the bottom", "0.56 of the way from Γ to K, with 21%, 42%, 28% and 10% on the layers from the bottom"]}, "r²SCAN+rVV10_structure": {"cell_A": [[2.8598, -1.6511, 0.0], [2.8598, 1.6511, 0.0], [0.0, 0.0, 37.0]], "fractional_positions": {"Se": "0.0000 0.0000 0.1886; 0.0000 0.0000 0.2784; 0.3333 0.3333 0.3663; 0.3333 0.3333 0.4561; 0.0000 0.0000 0.5439; 0.0000 0.0000 0.6337; 0.6667 0.6667 0.7216; 0.6667 0.6667 0.8114", "Mo": "0.3333 0.3333 0.2334; 0.0000 0.0000 0.4112; 0.6667 0.6667 0.5888; 0.0000 0.0000 0.7666"}}, "run_times": ["r²SCAN+rVV10 relaxation in VASP, 3 runs (3 atoms): 43 to 107 s each on 8 vCPUs (AMD EPYC).", "r²SCAN+rVV10 relaxation in VASP (12 atoms): 453 s on 16 vCPUs (AMD EPYC).", "r²SCAN+rVV10 single point and bands in VASP (12 atoms): 140 s on 32 vCPUs (AMD EPYC).", "rev-vdW-DF2 relaxation in VASP, 3 runs (3 to 12 atoms): 55 to 490 s each on 8 vCPUs (AMD EPYC, Intel Xeon).", "rev-vdW-DF2 single point and bands in VASP (12 atoms): 174 s on 16 vCPUs (AMD EPYC).", "rev-vdW-DF2 single point and bands with spin–orbit coupling in VASP (12 atoms): 471 s on 32 vCPUs (AMD EPYC).", "optB86b-vdW relaxation in VASP, 3 runs (3 to 12 atoms): 57 to 504 s each on 8 vCPUs (AMD EPYC, Intel Xeon).", "optB86b-vdW single point and bands in VASP (12 atoms): 345 s on 16 vCPUs (AMD EPYC).", "LDA relaxation in VASP, 3 runs (3 to 12 atoms): 30 to 343 s each on 8 vCPUs (AMD EPYC, Intel Xeon).", "LDA single point and bands in VASP (12 atoms): 120 s on 16 vCPUs (Intel Xeon).", "r²SCAN+rVV10 single points with spin in VASP (12 atoms): 926 s on 16 vCPUs (AMD EPYC).", "r²SCAN+rVV10 single points of the layers, together and alone, in VASP (12 atoms): 340 s on 16 vCPUs (AMD EPYC).", "HSE06-D3(BJ) single point in VASP (12 atoms): 458 s on 32 vCPUs (Intel Xeon)."]}